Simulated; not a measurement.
{"material": "ScSn₂ on β-Ga₂O₃(001)", "family": "contacts to zinc oxide and gallium oxide", "design": {"semiconductor": "beta-Ga2O3", "face": "(001)", "contact": "ScSn2"}, "name": "ScSn₂ on β-Ga₂O₃(001)", "semiconductor": "beta-Ga2O3", "semiconductor_face": "(001)", "contact": "ScSn2", "contact_structure": "relaxed from COD 2003934", "contact_space_group": "I4_1/amd", "spin": "none, so any magnetic order is left out", "terminating_element": null, "segregated_element": null, "method": "Periodic cells of alternating semiconductor and contact, each with two interfaces and its own orientation of the contact, which takes the strain. The learned potential PET-MAD chose each cell's endings and arrangement. The DFT code then relaxed all but the semiconductor's middle in r²SCAN (PAW, 480 eV). A barrier joins r²SCAN's Fermi level to the bulk's HSE06 band edges through the electrostatic potential in that middle. It and the interface energy are means of the cell's two interfaces. The interface energy is against the bulk semiconductor and the strained contact, whose strain energy is the learned potential's, at the chemical potentials given, which are in the middle of any range that is left free, and against the pure element for any added atoms. That with no reservoir has each cell at the potentials that favour it least, of those that the two crystals allow. A relaxation has settled once its forces are under 0.12 eV/Å and the next step promises under 0.03 eV, or once they are under 0.35 eV/Å and two steps have gained under 0.03 eV.", "check_against_measurements": {"summary": "This method failed its comparison with measurements on such contacts. Against published electron barriers of 28 contacts on ZnO and β-Ga₂O₃, it was 0.57 eV off (root mean square), and 0.28 eV too low on average. The difference between two contacts was 0.75 eV off, which is worse than the 0.25 eV of predicting none, as it makes barriers vary with the metal far more than measured ones do. Compounds and interface energies are unchecked. That comparison came before the search was made to favour stoichiometric faces, and a rerun of most of its cases was still worse than predicting none. The calculated gaps of ZnO and β-Ga₂O₃ are only 2.50 and 4.19 eV, against a measured 3.35 (as quoted in Allen's thesis, University of Canterbury, 2008) and 4.88 (as quoted by Mock et al., Physical Review B 96, 245205, 2017), so hole barriers are probably too low. So these values are this method's, and aren't known to be a real contact's.", "properties": {}}, "notes": ["every interface is clean and at 0 K; the search lets the outer 3 to 4 Å of each crystal mix, which for a reactive metal can take up most or all of the contact, as that may be only 11 Å thick", "the search is short and can miss the lowest arrangement, and the barriers have no image lowering or band bending", "the k-mesh is shifted to leave out the zone's centre, so states at a band's very edge aren't sampled; a negative barrier means that the Fermi level lies in the band, and its size is rough", "in choosing the cells, any more or less O than a stoichiometric face has was priced at whichever end of the semiconductor's range of chemical potentials favours it least"], "caution": "Some of these results are doubtful; see the notes after them.", "electron_barrier_eV": -0.11, "hole_barrier_eV": 4.3, "hse06_band_gap_eV": 4.19, "interface_energy_J_per_m2": -2.25, "interface_energy_with_no_reservoir_J_per_m2": -0.39, "values_are": "means over the cells", "cells_without_a_result": 0, "barrier_standard_error_eV": 0.27, "barrier_standard_error_is": "from the 0.27 eV by which such a contact's cells usually scatter", "chemical_potentials_against_the_elements_eV": {"Ga": -2.61, "O": -1.74, "Sc": -0.85, "Sn": -0.43}, "cells": [{"contact_face": "(001)", "contact_strains_percent": [2.2, 1.4], "area_angstrom2": 74.5, "formula": "Ga65O105Sc25Sn40", "electron_barrier_eV": -0.11, "hole_barrier_eV": 4.3, "interface_energy_J_per_m2": -2.25, "rough_electron_barriers_at_the_semiconductors_upper_and_lower_faces_from_the_field_in_its_middle_eV": [0.0, -0.22], "k_mesh": [4, 2, 1], "largest_force_eV_per_angstrom": 0.043, "relaxation_settled": true, "thickest_mixed_layer_angstrom": 0.7, "contact_atoms": 65, "contact_atoms_over_3.6_angstrom_from_the_semiconductors": 46, "structure_from_the_learned_potential": {"lattice_angstrom": [[-6.077, 0.0, 0.0], [0.0, -12.256, 0.0], [0.718, -1.012, 45.503]], "species": ["Sn", "Sn", "Sn", "Sn", "Sn", "Sn", "Sn", "Sn", "Sc", "Sc", "Sc", "Sc", "Sc", "O", "O", "O", "O", "O", "O", "O", "O", "O", "O", "Ga", "Ga", "Ga", "Ga", "O", "O", "Ga", "Ga", "Ga", "Ga", "O", "O", "O", "O", "O", "O", "O", "O", "Ga", "Ga", "Ga", "Ga", "O", "O", "O", "O", "Ga", "Ga", "Ga", "Ga", "O", "O", "O", "O", "O", "O", "O", "O", "Ga", "Ga", "Ga", "Ga", "O", "O", "O", "O", "Ga", "Ga", "Ga", "Ga", "O", "O", "O", "O", "O", "O", "O", "O", "Ga", "Ga", "Ga", "Ga", "O", "O", "O", "O", "Ga", "Ga", "Ga", "Ga", "O", "O", "O", "O", "O", "O", "O", "O", "Ga", "Ga", "Ga", "Ga", "O", "O", "O", "O", "Ga", "Ga", "Ga", "Ga", "O", "O", "O", "O", "O", "O", "O", "O", "Ga", "Ga", "Ga", "Ga", "O", "O", "O", "O", "Ga", "Ga", "Ga", "Ga", "O", "O", "O", "O", "O", "O", "O", "O", "Ga", "Ga", "Ga", "Ga", "O", "O", "O", "O", "Ga", "Ga", "Ga", "Ga", "O", "O", "O", "O", "O", "O", "O", "O", "Ga", "Ga", "Ga", "Ga", "O", "Ga", "O", "Ga", "Ga", "O", "Ga", "O", "O", "O", "O", "O", "O", "O", "O", "O", "Sc", "Ga", "Sc", "Sc", "Sc", "O", "Sn", "Sn", "Sn", "Sn", "Sn", "Sn", "Sn", "Sn", "Sc", "Sc", "Sc", "Sc", "Sn", "Sn", "Sn", "Sn", "Sn", "Sn", "Sn", "Sn", "Sc", "Sc", "Sc", "Sc", "Sn", "Sn", "Sn", "Sn", "Sn", "Sn", "Sn", "Sn", "Sc", "Sc", "Sc", "Sc", "Sn", "Sn", "Sn", "Sn", "Sn", "Sn", "Sn", "Sn", "Sc", "Sc", "Sc", "Sc"], "cartesian_positions_angstrom": [[-5.485, -2.593, -15.193], [-2.446, -2.609, -15.08], [-2.417, -8.797, -14.974], [-5.464, -8.809, -14.994], [-2.573, -11.8, -14.773], [-5.612, -11.827, -14.768], [-2.033, -5.626, -14.714], [-5.07, -5.651, -14.704], [-4.393, -3.338, -12.567], [-3.174, -7.143, -12.401], [-1.378, -1.127, -12.4], [-0.12, -7.227, -12.374], [-4.193, -10.629, -12.366], [-5.985, -2.37, -11.83], [-4.622, -8.493, -11.78], [-1.656, -8.26, -11.756], [-2.918, -2.29, -11.774], [-4.549, -11.947, -10.888], [-1.517, -12.228, -10.783], [-3.067, -6.045, -10.764], [-6.05, -6.104, -10.753], [-4.504, -3.856, -10.15], [-3.089, -9.979, -10.082], [-1.573, -8.955, -10.051], [-6.051, -2.848, -10.043], [-2.953, -2.844, -10.01], [-4.616, -8.952, -9.933], [-0.059, -9.951, -9.94], [-1.466, -3.869, -9.847], [-6.068, -11.862, -9.625], [-3.044, -11.887, -9.594], [-1.517, -5.76, -9.571], [-4.556, -5.728, -9.538], [-6.042, -1.446, -8.871], [-3.058, -1.454, -8.841], [-1.535, -7.591, -8.821], [-4.554, -7.572, -8.786], [-4.556, -11.642, -8.194], [-1.528, -11.655, -8.181], [-3.046, -5.51, -8.162], [-6.06, -5.52, -8.159], [-4.563, -1.263, -7.411], [-1.522, -1.248, -7.391], [-3.033, -7.393, -7.38], [0.001, -7.393, -7.371], [-4.564, -3.207, -7.264], [-3.037, -9.34, -7.238], [-6.069, -9.329, -7.194], [-1.523, -3.178, -7.181], [-1.515, -10.327, -6.828], [-4.553, -10.333, -6.82], [-0.007, -4.182, -6.819], [-3.042, -4.179, -6.816], [-4.551, -7.039, -6.266], [-3.05, -0.915, -6.28], [-1.518, -7.035, -6.271], [0.003, -0.914, -6.283], [-4.556, -10.773, -5.063], [-3.042, -4.636, -5.064], [-1.52, -10.769, -5.068], [0.001, -4.637, -5.065], [-4.557, -7.505, -4.484], [-3.038, -1.377, -4.484], [-1.519, -7.505, -4.484], [0.0, -1.377, -4.484], [-4.557, -2.371, -4.196], [-3.038, -8.498, -4.196], [-1.519, -2.371, -4.196], [0.0, -8.498, -4.196], [-4.557, -4.28, -3.866], [-3.038, -10.408, -3.866], [-1.519, -4.28, -3.866], [0.0, -10.408, -3.866], [-4.557, -6.171, -3.178], [-3.038, -0.043, -3.178], [-1.519, -6.171, -3.178], [0.0, -0.043, -3.178], [-4.557, -10.242, -2.462], [-3.038, -4.115, -2.462], [-1.519, -10.242, -2.462], [0.0, -4.115, -2.462], [-4.557, -12.133, -1.775], [-3.038, -6.005, -1.775], [-1.519, -12.133, -1.775], [0.0, -6.005, -1.775], [-4.557, -1.787, -1.445], [-3.038, -7.915, -1.445], [-1.519, -1.787, -1.445], [0.0, -7.915, -1.445], [-4.557, -8.908, -1.156], [-3.038, -2.78, -1.156], [-1.519, -8.908, -1.156], [0.0, -2.78, -1.156], [-4.557, -5.652, -0.616], [-3.038, -11.78, -0.616], [-1.519, -5.652, -0.616], [0.0, -11.78, -0.616], [-4.557, -9.376, 0.616], [-3.038, -3.248, 0.616], [-1.519, -9.376, 0.616], [0.0, -3.248, 0.616], [-4.557, -6.119, 1.156], [-3.038, -12.247, 1.156], [-1.519, -6.119, 1.156], [0.0, -12.247, 1.156], [-4.557, -0.985, 1.445], [-3.038, -7.113, 1.445], [-1.519, -0.985, 1.445], [0.0, -7.113, 1.445], [-4.557, -2.894, 1.775], [-3.038, -9.022, 1.775], [-1.519, -2.894, 1.775], [0.0, -9.022, 1.775], [-4.557, -4.785, 2.462], [-3.038, -10.913, 2.462], [-1.519, -4.785, 2.462], [0.0, -10.913, 2.462], [-4.557, -8.857, 3.178], [-3.038, -2.729, 3.178], [-1.519, -8.857, 3.178], [0.0, -2.729, 3.178], [-4.557, -10.747, 3.866], [-3.038, -4.619, 3.866], [-1.519, -10.747, 3.866], [0.0, -4.619, 3.866], [-4.557, -0.401, 4.196], [-3.038, -6.529, 4.196], [-1.519, -0.401, 4.196], [0.0, -6.529, 4.196], [-4.557, -7.522, 4.484], [-3.038, -1.394, 4.484], [-1.519, -7.522, 4.484], [0.0, -1.394, 4.484], [-4.556, -4.258, 5.058], [-3.04, -10.383, 5.053], [-1.52, -4.257, 5.059], [0.002, -10.391, 5.06], [-4.552, -7.973, 6.278], [-3.04, -1.86, 6.267], [-1.525, -7.98, 6.276], [0.002, -1.859, 6.276], [-3.038, -10.834, 6.806], [-6.074, -10.846, 6.817], [-4.558, -4.708, 6.817], [-1.515, -4.702, 6.819], [-6.077, -5.704, 7.169], [-1.523, -11.825, 7.198], [-4.551, -11.821, 7.233], [-3.036, -5.674, 7.242], [-0.004, -7.623, 7.39], [-1.515, -1.506, 7.39], [-4.559, -1.51, 7.394], [-3.036, -7.608, 7.403], [-6.07, -9.508, 8.146], [-3.043, -9.514, 8.154], [-4.546, -3.391, 8.17], [-1.524, -3.384, 8.171], [-3.03, -1.339, 8.777], [-4.533, -7.421, 8.83], [-1.546, -7.433, 8.83], [-6.072, -1.292, 8.839], [-4.561, -9.274, 9.526], [-1.53, -9.297, 9.558], [-3.039, -3.198, 9.565], [-6.073, -3.148, 9.583], [-0.0, -5.051, 9.894], [-3.017, 0.007, 9.957], [-1.501, -11.22, 10.02], [-4.586, -6.079, 10.079], [-1.482, -6.099, 10.089], [-4.529, -11.188, 10.123], [-6.053, 0.027, 10.134], [-3.032, -5.074, 10.203], [-0.014, -8.896, 10.671], [-4.532, -2.765, 10.728], [-1.545, -2.823, 10.76], [-3.038, -9.146, 10.775], [-3.084, -0.444, 11.807], [-4.578, -6.655, 11.842], [-1.48, -6.673, 11.848], [-6.046, -0.702, 11.843], [-3.373, -10.423, 12.246], [-4.537, -1.762, 12.344], [-1.567, -1.733, 12.395], [-6.006, -7.979, 12.419], [-3.015, -5.776, 12.693], [-4.834, -9.543, 13.117], [-4.466, -3.519, 14.606], [-1.701, -9.765, 14.837], [-1.446, -3.701, 14.865], [-4.594, -0.495, 15.101], [-4.679, -6.591, 15.266], [-1.607, -6.744, 15.246], [-1.581, -0.54, 15.207], [-4.729, -9.656, 15.283], [-3.246, -2.168, 17.347], [-0.3, -11.188, 17.435], [-3.15, -8.265, 17.526], [-0.268, -5.093, 17.486], [-0.206, -2.061, 17.85], [-3.315, -11.316, 17.929], [-0.151, -8.182, 18.015], [-3.291, -5.166, 17.867], [-1.732, -0.573, 19.941], [-4.763, -9.767, 20.026], [-1.75, -6.657, 20.002], [-4.764, -3.617, 19.954], [-1.726, -3.6, 20.477], [-4.776, -0.567, 20.444], [-1.734, -9.756, 20.47], [-4.768, -6.672, 20.456], [-3.25, -2.089, 22.822], [-0.221, -11.26, 22.816], [-3.255, -8.218, 22.83], [-0.214, -5.13, 22.828], [-0.201, -2.069, 22.822], [-3.264, -11.283, 22.824], [-0.216, -8.191, 22.824], [-3.265, -5.153, 22.83], [-1.74, -0.546, 25.162], [-4.77, -9.754, 25.19], [-1.717, -6.7, 25.175], [-4.775, -3.635, 25.213], [-1.744, -3.628, 25.646], [-4.778, -0.551, 25.654], [-1.725, -9.745, 25.723], [-4.764, -6.711, 25.704], [-0.231, -2.105, 27.676], [-3.309, -11.237, 27.722], [-0.186, -8.252, 27.786], [-3.245, -5.126, 27.721], [-3.248, -1.984, 28.174], [-0.283, -11.364, 28.262], [-3.211, -8.158, 28.279], [-0.23, -5.227, 28.211]]}, "structure_relaxed_in_r2scan": {"lattice_angstrom": [[-6.077, 0.0, 0.0], [0.0, -12.256, 0.0], [0.711, -1.081, 45.444]], "species": ["Sn", "Sn", "Sn", "Sn", "Sn", "Sn", "Sn", "Sn", "Sc", "Sc", "Sc", "Sc", "Sc", "O", "O", "O", "O", "O", "O", "O", "O", "O", "O", "Ga", "Ga", "Ga", "Ga", "O", "O", "Ga", "Ga", "Ga", "Ga", "O", "O", "O", "O", "O", "O", "O", "O", "Ga", "Ga", "Ga", "Ga", "O", "O", "O", "O", "Ga", "Ga", "Ga", "Ga", "O", "O", "O", "O", "O", "O", "O", "O", "Ga", "Ga", "Ga", "Ga", "O", "O", "O", "O", "Ga", "Ga", "Ga", "Ga", "O", "O", "O", "O", "O", "O", "O", "O", "Ga", "Ga", "Ga", "Ga", "O", "O", "O", "O", "Ga", "Ga", "Ga", "Ga", "O", "O", "O", "O", "O", "O", "O", "O", "Ga", "Ga", "Ga", "Ga", "O", "O", "O", "O", "Ga", "Ga", "Ga", "Ga", "O", "O", "O", "O", "O", "O", "O", "O", "Ga", "Ga", "Ga", "Ga", "O", "O", "O", "O", "Ga", "Ga", "Ga", "Ga", "O", "O", "O", "O", "O", "O", "O", "O", "Ga", "Ga", "Ga", "Ga", "O", "O", "O", "O", "Ga", "Ga", "Ga", "Ga", "O", "O", "O", "O", "O", "O", "O", "O", "Ga", "Ga", "Ga", "Ga", "O", "Ga", "O", "Ga", "Ga", "O", "Ga", "O", "O", "O", "O", "O", "O", "O", "O", "O", "Sc", "Ga", "Sc", "Sc", "Sc", "O", "Sn", "Sn", "Sn", "Sn", "Sn", "Sn", "Sn", "Sn", "Sc", "Sc", "Sc", "Sc", "Sn", "Sn", "Sn", "Sn", "Sn", "Sn", "Sn", "Sn", "Sc", "Sc", "Sc", "Sc", "Sn", "Sn", "Sn", "Sn", "Sn", "Sn", "Sn", "Sn", "Sc", "Sc", "Sc", "Sc", "Sn", "Sn", "Sn", "Sn", "Sn", "Sn", "Sn", "Sn", "Sc", "Sc", "Sc", "Sc"], "cartesian_positions_angstrom": [[-5.574, -2.499, -15.2], [-2.513, -2.567, -15.085], [-2.416, -8.748, -14.995], [-5.438, -8.719, -15.034], [-2.622, -11.755, -14.76], [-5.695, -11.775, -14.717], [-1.955, -5.576, -14.641], [-5.005, -5.603, -14.683], [-4.369, -3.24, -12.681], [-3.204, -7.136, -12.442], [-1.371, -1.144, -12.466], [-0.145, -7.228, -12.428], [-4.248, -10.614, -12.468], [-5.963, -2.332, -11.809], [-4.637, -8.499, -11.769], [-1.672, -8.246, -11.745], [-2.908, -2.258, -11.741], [-4.528, -11.896, -10.856], [-1.492, -12.24, -10.764], [-3.068, -6.099, -10.711], [-6.062, -6.157, -10.705], [-4.507, -3.866, -10.069], [-3.055, -9.953, -9.96], [-1.555, -8.931, -10.06], [-6.049, -2.851, -10.064], [-2.963, -2.848, -10.02], [-4.597, -8.956, -9.955], [-0.053, -9.936, -9.87], [-1.469, -3.868, -9.816], [-6.052, -11.862, -9.655], [-3.018, -11.881, -9.633], [-1.521, -5.768, -9.593], [-4.563, -5.743, -9.554], [-6.04, -1.457, -8.847], [-3.048, -1.456, -8.82], [-1.529, -7.594, -8.773], [-4.556, -7.594, -8.753], [-4.557, -11.653, -8.154], [-1.525, -11.662, -8.147], [-3.047, -5.522, -8.12], [-6.056, -5.527, -8.121], [-4.558, -1.253, -7.425], [-1.517, -1.244, -7.413], [-3.034, -7.389, -7.387], [-0.002, -7.391, -7.384], [-4.558, -3.193, -7.174], [-3.038, -9.328, -7.128], [-6.073, -9.321, -7.101], [-1.52, -3.171, -7.11], [-1.517, -10.334, -6.829], [-4.556, -10.338, -6.82], [-0.003, -4.183, -6.822], [-3.038, -4.184, -6.818], [-4.554, -7.033, -6.242], [-3.044, -0.916, -6.259], [-1.518, -7.026, -6.244], [0.003, -0.916, -6.262], [-4.556, -10.764, -5.031], [-3.04, -4.622, -5.034], [-1.519, -10.761, -5.035], [0.001, -4.621, -5.036], [-4.557, -7.505, -4.484], [-3.038, -1.377, -4.484], [-1.519, -7.505, -4.484], [0.0, -1.377, -4.484], [-4.557, -2.371, -4.196], [-3.038, -8.498, -4.196], [-1.519, -2.371, -4.196], [0.0, -8.498, -4.196], [-4.557, -4.28, -3.866], [-3.038, -10.408, -3.866], [-1.519, -4.28, -3.866], [0.0, -10.408, -3.866], [-4.557, -6.171, -3.178], [-3.038, -0.043, -3.178], [-1.519, -6.171, -3.178], [0.0, -0.043, -3.178], [-4.557, -10.242, -2.462], [-3.038, -4.115, -2.462], [-1.519, -10.242, -2.462], [0.0, -4.115, -2.462], [-4.557, -12.133, -1.775], [-3.038, -6.005, -1.775], [-1.519, -12.133, -1.775], [0.0, -6.005, -1.775], [-4.557, -1.787, -1.445], [-3.038, -7.915, -1.445], [-1.519, -1.787, -1.445], [0.0, -7.915, -1.445], [-4.557, -8.908, -1.156], [-3.038, -2.78, -1.156], [-1.519, -8.908, -1.156], [0.0, -2.78, -1.156], [-4.557, -5.652, -0.616], [-3.038, -11.78, -0.616], [-1.519, -5.652, -0.616], [0.0, -11.78, -0.616], [-4.557, -9.376, 0.616], [-3.038, -3.248, 0.616], [-1.519, -9.376, 0.616], [0.0, -3.248, 0.616], [-4.557, -6.119, 1.156], [-3.038, -12.247, 1.156], [-1.519, -6.119, 1.156], [0.0, -12.247, 1.156], [-4.557, -0.985, 1.445], [-3.038, -7.113, 1.445], [-1.519, -0.985, 1.445], [0.0, -7.113, 1.445], [-4.557, -2.894, 1.775], [-3.038, -9.022, 1.775], [-1.519, -2.894, 1.775], [0.0, -9.022, 1.775], [-4.557, -4.785, 2.462], [-3.038, -10.913, 2.462], [-1.519, -4.785, 2.462], [0.0, -10.913, 2.462], [-4.557, -8.857, 3.178], [-3.038, -2.729, 3.178], [-1.519, -8.857, 3.178], [0.0, -2.729, 3.178], [-4.557, -10.747, 3.866], [-3.038, -4.619, 3.866], [-1.519, -10.747, 3.866], [0.0, -4.619, 3.866], [-4.557, -0.401, 4.196], [-3.038, -6.529, 4.196], [-1.519, -0.401, 4.196], [0.0, -6.529, 4.196], [-4.557, -7.522, 4.484], [-3.038, -1.394, 4.484], [-1.519, -7.522, 4.484], [0.0, -1.394, 4.484], [-4.557, -4.273, 5.03], [-3.04, -10.394, 5.026], [-1.52, -4.274, 5.032], [0.001, -10.4, 5.032], [-4.555, -7.976, 6.26], [-3.04, -1.865, 6.245], [-1.523, -7.982, 6.258], [0.0, -1.867, 6.25], [-3.04, -10.828, 6.811], [-6.077, -10.837, 6.822], [-4.56, -4.713, 6.817], [-1.518, -4.709, 6.822], [-6.078, -5.717, 7.104], [-1.524, -11.834, 7.11], [-4.555, -11.833, 7.135], [-3.039, -5.696, 7.153], [-0.004, -7.636, 7.418], [-1.516, -1.51, 7.403], [-4.563, -1.514, 7.405], [-3.038, -7.626, 7.425], [-6.073, -9.502, 8.123], [-3.043, -9.509, 8.132], [-4.548, -3.386, 8.13], [-1.53, -3.381, 8.132], [-3.035, -1.318, 8.751], [-4.538, -7.426, 8.82], [-1.547, -7.43, 8.816], [-6.082, -1.298, 8.795], [-4.57, -9.286, 9.583], [-1.526, -9.304, 9.593], [-3.052, -3.193, 9.567], [-6.085, -3.152, 9.601], [-0.006, -5.061, 9.868], [-3.027, 0.012, 9.98], [-1.492, -11.24, 9.94], [-4.584, -6.081, 10.101], [-1.493, -6.103, 10.119], [-4.559, -11.216, 10.013], [-6.063, -0.002, 10.144], [-3.037, -5.072, 10.089], [-0.02, -8.885, 10.671], [-4.546, -2.742, 10.683], [-1.557, -2.797, 10.709], [-3.038, -9.198, 10.769], [-3.077, -0.421, 11.8], [-4.567, -6.67, 11.83], [-1.492, -6.694, 11.845], [-6.067, -0.747, 11.822], [-3.31, -10.452, 12.347], [-4.565, -1.809, 12.403], [-1.599, -1.757, 12.423], [-6.002, -7.958, 12.484], [-3.019, -5.838, 12.812], [-4.831, -9.574, 13.051], [-4.504, -3.552, 14.675], [-1.728, -9.732, 14.866], [-1.457, -3.663, 14.809], [-4.621, -0.481, 15.153], [-4.7, -6.637, 15.266], [-1.626, -6.714, 15.268], [-1.59, -0.519, 15.212], [-4.757, -9.672, 15.229], [-3.214, -2.179, 17.301], [-0.288, -11.188, 17.404], [-3.13, -8.302, 17.464], [-0.248, -5.109, 17.46], [-0.188, -2.078, 17.843], [-3.302, -11.336, 17.924], [-0.137, -8.199, 18.02], [-3.276, -5.167, 17.85], [-1.711, -0.567, 19.904], [-4.748, -9.775, 19.993], [-1.73, -6.654, 19.973], [-4.756, -3.613, 19.915], [-1.716, -3.599, 20.445], [-4.759, -0.558, 20.432], [-1.726, -9.74, 20.49], [-4.747, -6.673, 20.427], [-3.276, -2.095, 22.77], [-0.206, -11.273, 22.797], [-3.244, -8.216, 22.828], [-0.196, -5.14, 22.778], [-0.225, -2.074, 22.777], [-3.244, -11.284, 22.8], [-0.204, -8.206, 22.809], [-3.24, -5.156, 22.788], [-1.755, -0.564, 25.098], [-4.751, -9.753, 25.154], [-1.706, -6.692, 25.13], [-4.767, -3.63, 25.146], [-1.74, -3.636, 25.606], [-4.783, -0.544, 25.642], [-1.701, -9.75, 25.677], [-4.752, -6.71, 25.676], [-0.247, -2.096, 27.601], [-3.301, -11.23, 27.683], [-0.159, -8.258, 27.734], [-3.249, -5.121, 27.67], [-3.277, -1.994, 28.149], [-0.269, -11.377, 28.229], [-3.182, -8.126, 28.24], [-0.223, -5.228, 28.171]]}}], "notes_on_the_results": {"notes": ["in cell 1 one or more of the contact's atoms have at least four O neighbours, as in their oxide, which the mixed layer's thickness can miss; the barrier is that of this reacted interface", "in cell 1 the two interfaces together hold much more O than the semiconductor's formula gives, as the search could add and remove atoms; a real contact with less O to draw on could have another barrier", "at electron barriers under 0.31 eV the Fermi level is inside r²SCAN's own conduction band, whose electrons may hold the barrier up", "a negative interface energy may mean that the two crystals gain by reacting, or may come from where a free chemical potential was put in its range. The barrier is that of the arrangements found, and another search could give a different one", "the search could add or remove atoms at the chemical potentials given, as if from a reservoir, and the interface energy includes what that gained; had the two crystals been their only source, with pure elements left over, the same cells would give −0.39 J/m², or less if those elements reacted in turn", "the valence edge is the highest level on the k-mesh, without spin–orbit coupling, so the gap and the hole barrier may be a little over this method's converged values"]}, "run_times": ["structure search with the learned potential PET-MAD (235 atoms): 1,031 s on 16 vCPUs (AMD EPYC).", "r²SCAN relaxation (235 atoms): 424 s on 16 vCPUs (Intel Xeon).", "r²SCAN single point (235 atoms): 369 s on 60 vCPUs (AMD EPYC)."]}